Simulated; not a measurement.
{"kind": "the pinning of a ferroelectric domain wall by a point defect", "material": "ZrO₂", "phase": "the polar orthorhombic phase (Pca2₁), with its long axis a, its polar and spacer layers of oxygen stacked along b, and its polar axis c. Its non-polar parent is taken as the cubic fluorite", "condition": "on its own relaxed lattice", "wall": "180° wall on (010), with the tetragonal pattern kept and the polar layers in register", "domains": "B is A under the operation (−a,b,−c) about a cation's site of the cubic fluorite. The tetragonal pattern is the oxygen columns' alternating shift along a.", "route": "As the wall moves, each oxygen stays within its own tetrahedron of cations.", "defect": "La in place of Zr paired with a vacancy of O, with a charge of +1", "site": "at (0, 0, 0) and (0.25, −0.25, 0.25) of the non-polar parent's cell. The oxygen's site has 3 cation neighbours in A and 3 in B", "method": "Plane-wave PAW DFT at 0 K, with no applied field and no zero-point energy, in our DFT code, whose builds are named with the runs below. The main method is r²SCAN+rVV10, on whose forces the structures were relaxed. The periodic cell has 264 sites and two walls, and is 56 Å long. Its vectors are held at the clean cell's, midway through a step. The defect repeats every 7.3 Å along the wall, one to 54 Å², and every energy is for that area. A uniform background balances its charge, with no correction. Its images make a charged sheet, whose field can attract a wall that is more polarisable than a domain. One wall was put at 4 places, 5.1 Å apart. At each, the defect began on its own site, wherever the switching had carried that, and its diffusion wasn't searched. Deep in a domain the defect lies 15.9 Å or more from either wall. Each time DFT relaxed it, the learned potential PET-MAD then relaxed 11 shaken copies, and DFT tried the lowest other forms that it found, and those from the wall's other places, if any. PET-MAD also relaxed up to 22 starts each time with one nearby oxygen moved by about 1 Å. DFT tried up to three low forms from those, and any like forms from the other places, short of a hop, which lowered none of the structures. Switching carries one part of the defect along, and a wall that leaves it behind wasn't calculated. A wall's stated distance leaves out any slide or lean of under a fifth of a step. At its lowest place, the host's moves and any empty site count from a clean cell whose wall lies only about there, which can shift them by 0.1 Å or more. A climbing elastic band joins each place to the next. It began on the clean wall's path, and on another too where PET-MAD found a lower one from other orders of the moving rows. The values in r²SCAN, PBEsol, LDA and HSE06 are single points on the main method's structures, stretched to each one's own lattice, which tend to agree better than separate relaxations would. At this wall the LDA can favour the form halfway through a step, where it usually has no point. So its barriers, which count from a band's ends, can lie far under its highest climbs, as they did by 21 to 69% in three alloys that are rich in Zr. Our DFT code's energies are on a shifted 2×2×1 k-mesh, at a cutoff of 540 eV (510 in HSE06). Its search for lower electronic states was on for each of those points, which were closed shells, without spin.", "numerical_checks": "For 55 cases in AlN, GaN and ZnO, a cell of 1.5 or 2 times the area, with longer columns, changed 54 bindings by 0.012 eV on average (7% of their mean size, and 0.15 eV at most, though some under 0.04 eV rose by half or more), and one by 0.22 eV, or 46% (GaN's N vacancy with a charge of +3, which took another form in the wider cell). But the barrier through the defect, less the clean wall's, fell in 46 of the 47 that have one, on average by about 100% of its mean size, and in nine enough to change its sign. For three defects in PbTiO₃, at 2.25 times the area, those two changes were 27% and 87%. For six at HfO₂'s Pbca wall, at twice the area, they were 7% and 104%, and for a charged vacancy the second changed sign. At another of HfO₂'s (010) walls three bindings fell by 8 to 38%, most for a charged vacancy that had held the wall partway through a step. So barriers, and such bindings, hold only for the cell that is named. Other walls of fluorites, and the niobates, hadn't been compared so. In 16 cases VASP's bindings on the same structures differed by 4% on average. Three times as many shaken copies changed none of 15 defects in AlN, HfO₂ and PbTiO₃ by over 1 meV, but shakes can miss a lower form altogether. Only fluorites can have had such starts, and the method says if they did. ", "lab_check": "No measured wall energy, barrier or binding energy was found for HfO₂ or ZrO₂, so these values are unchecked. Of the first twelve 180° walls calculated in Hf₀.₅Zr₀.₅O₂, the main method's lowest is the one that is locally Pbca, which is the one that has been imaged (PMC8814215). That is a weak test, since earlier calculations agree. A preprint's line scans find more La at two of HfO₂'s walls than in the domains (arXiv:2603.15041), and our mark, set beforehand, was that La paired with a vacancy binds by over 0.05 eV at more than half of the walls. It does so at four of the six that were calculated, one of them by only 0.07 eV, and the other two give no binding, since the vacancy hops. That too is weak, as it tests only a sign, and our rule for telling a hop was settled after those runs.", "doubts": ["Some of these results are doubtful; see the notes after them."], "frame": "The wall lies in the xy plane, with the domain A above it and B below, and a step moves it upwards, so that B grows. From the non-polar parent, A's cations are shifted against its anions towards +x, and B's towards −x, and at a 90° wall both towards +z as well. A row is a line of atoms along x.", "clean_wall's_barrier_eV": {"r²SCAN+rVV10": 0.096, "r²SCAN": 0.056, "PBEsol": 0.098, "LDA": 0.174, "HSE06": 0.041}, "as_the_wall_passes": {"states": ["defect deep in A", "wall 2.1 Å below the pair's middle, in a changed form", "top of band 1", "wall 0.4 Å above the pair's middle, after a hop", "top of band 2", "wall 9.4 Å above the pair's middle", "defect deep in B"], "energies_eV": {"r²SCAN+rVV10": [0.0, -0.954, -0.928, -1.317, 0.438, 0.291, 0.28], "r²SCAN": [0.0, -0.909, -0.902, -1.241, 0.368, 0.262, 0.247], "PBEsol": [0.0, -0.834, -0.804, -1.199, 0.397, 0.246, 0.235], "LDA": [0.0, -0.858, -0.806, -1.338, 0.527, 0.297, 0.289], "HSE06": [0.0, -0.918, -0.924, -1.264, 0.339, 0.25, 0.233]}}, "in_r²SCAN+rVV10": {"clean_wall_energy_mJ_per_m2": 309, "single_domain": {"lattice_Å": {"a": 5.271, "b": 5.06, "c": 5.083}, "change_of_polarisation_as_the_wall_passes_by_Berry_phases_µC_per_cm2": 107.4}, "deep_in_A": {"La in place of Zr": {"distances_to_the_nearest_counter_ions_Å": [2.21, 2.26, 2.37, 2.37, 2.4, 2.45, 3.0, 3.16], "Bader_charge": 2.12}, "a vacancy of O": {"distances_of_the_nearest_counter_ions_from_the_empty_site_Å": [2.2, 2.35, 2.37, 3.28]}, "from_the_first_part_to_the_second_Å": [0.72, 1.85, -0.93], "furthest_move_of_a_host_atom": "O, by 0.34 Å"}, "deep_in_B": {"La in place of Zr": {"distances_to_the_nearest_counter_ions_Å": [2.24, 2.31, 2.38, 2.4, 2.4, 2.44, 2.46, 3.44], "Bader_charge": 2.14}, "a vacancy of O": {"distances_of_the_nearest_counter_ions_from_the_empty_site_Å": [2.36, 2.39, 2.4, 3.19]}, "from_the_first_part_to_the_second_Å": [1.83, 2.01, -1.67], "furthest_move_of_a_host_atom": "Zr, by 0.32 Å"}, "at_the_lowest_of_the_wall's_places": {"note": "The defect has left its named site here."}}, "from_the_last_filled_level_to_the_first_empty_one_on_the_k-mesh_deep_in_A_deep_in_B_and_at_the_lowest_place_eV": {"about": "The charged sheet bends the bands across this cell, which can narrow these by 1 eV or more, and in a squat cell its images can widen them. So they're neither the crystal's gap nor a lone defect's level.", "r²SCAN+rVV10": [3.1, 3.08, 3.76], "HSE06": [4.12, 4.1, 4.82], "with_the_walls_and_no_defect": {"r²SCAN+rVV10": 4.56, "HSE06": 5.69}}, "structure_in_r²SCAN+rVV10": {"about": "The atoms within 3.9 Å of the first-named part of the defect at the lowest of the wall's places, in Å from it. It has hopped there, and a vacancy's centre is still its old site.", "atoms": ["La 0.000 0.000 0.000", "O 1.448 1.242 1.441", "O -1.462 -1.207 1.466", "O 1.188 -1.596 1.383", "O 1.650 -1.224 -1.300", "O -1.236 1.578 1.401", "O -1.365 1.569 -1.367", "O -0.999 -2.049 -1.071", "O 1.500 1.622 -1.386", "O -3.249 -0.878 -0.995", "Zr 2.544 -0.107 2.560", "Zr -2.563 -2.541 0.180", "Zr 0.142 -2.504 -2.602", "Zr 2.451 -2.685 0.171", "Zr -2.615 0.285 -2.571", "Zr 2.553 0.058 -2.656", "Zr -2.632 2.587 0.171", "Zr -2.537 0.034 2.704", "Zr 2.520 2.731 0.180", "Zr -0.108 -2.640 2.627", "Zr 0.013 2.606 2.677", "Zr 0.013 2.718 -2.617", "O -1.184 -0.913 -3.549"]}, "notes_on_the_results": {"doubts": ["In 1 of the 7 states, which are marked below, an atom has entered the vacancy's cage of counter-ions or gone over halfway to its site, or lies over 1.8 Å off the clean wall's path. Their energies include that hop, so no binding, barrier or difference between the domains is given that would rest on them.", "In 1 of the 5 relaxed structures, which are marked below, a host atom lies over 1 Å from its place in the clean cell, so the defect has changed its form there. Any value that rests on them includes that change, which in so narrow a cell can take in a whole layer of oxygen. Such a layer can be half reversed, so the wall's stated distances are then only nominal, a lower form at one place may have been refused as another's, and one step's barrier isn't like for like with other defects'.", "Deep in A the search also found a form that is 0.87 eV lower in r²SCAN+rVV10. It isn't counted, since an atom had hopped or too much of the host had moved, so the form that is counted is only metastable.", "A changed form is counted elsewhere, and may be much like one that runs on into a hop in a domain. So no binding, highest climb or difference between the domains is given.", "From 2 of its places all or part of the flat wall leant or moved, as it relaxed or in the search for lower forms.", "Band 1 passes a form that lies at least 23 meV below both its ends (6% of its height), which the values leave out.", "Band 1 has a well on its way. Between its images the highest climbs, upwards and downwards, are 0.03 and 0.41 eV in r²SCAN+rVV10, while the other values count only its top and its ends."]}, "run_times": ["r²SCAN+rVV10 relaxation of the unit cell in our DFT code, with starts or steps proposed by the learned potential PET-MAD, and its Berry phases (12 atoms): 42 s on 8 vCPUs (AMD EPYC).", "r²SCAN+rVV10 relaxations and elastic bands of a clean wall in our DFT code, with starts or steps proposed by the learned potential PET-MAD and a rough term for long-range fields (132 atoms): 6,799 s on 16 vCPUs (Intel Xeon).", "r²SCAN+rVV10 single points in our DFT code, with a search for lower electronic states, 3 runs (132 to 264 atoms): 1,105 to 3,722 s each on 16 vCPUs (Intel Xeon, Intel Xeon 6975P-C).", "r²SCAN+rVV10 relaxations and elastic bands of the clean wall in the defect's cell, in our DFT code, with starts or steps proposed by the learned potential PET-MAD (264 atoms): 3,686 s on 32 vCPUs (Intel Xeon).", "r²SCAN+rVV10 relaxations of the defect with the wall at one place, in our DFT code, with starts or steps proposed by the learned potential PET-MAD, 7 runs (263 atoms): 414 to 2,237 s each on 16 vCPUs (AMD EPYC, Intel Xeon).", "r²SCAN+rVV10 relaxations in our DFT code, where the defect's forms at the wall's places differed, from each other's, 2 runs (263 atoms): 417 to 3,395 s each on 16 vCPUs (AMD EPYC, Intel Xeon).", "a search by the learned potential PET-MAD for forms of the defect with one anion moved far, and r²SCAN+rVV10 relaxations in our DFT code of any low ones, 6 runs (263 atoms): 103 to 1,338 s each on 16 vCPUs (AMD EPYC, Intel Xeon).", "r²SCAN+rVV10 elastic bands of one step of the wall, in our DFT code, with starts or steps proposed by the learned potential PET-MAD, 2 runs (263 atoms): 6,798 to 10,192 s each on 16 vCPUs (Intel Xeon).", "r²SCAN relaxation of the unit cell in our DFT code, with starts or steps proposed by the learned potential PET-MAD, and its Berry phases (12 atoms): 49 s on 8 vCPUs (AMD EPYC).", "r²SCAN single points in our DFT code, with a search for lower electronic states, 2 runs (263 to 264 atoms): 2,445 to 2,964 s each on 16 vCPUs (Intel Xeon).", "PBEsol relaxation of the unit cell in our DFT code, with starts or steps proposed by the learned potential PET-MAD, and its Berry phases (12 atoms): 51 s on 8 vCPUs (AMD EPYC).", "PBEsol single points in our DFT code, with a search for lower electronic states, 2 runs (263 to 264 atoms): 599 to 1,083 s each on 16 vCPUs (Intel Xeon).", "LDA relaxation of the unit cell in our DFT code, with starts or steps proposed by the learned potential PET-MAD, and its Berry phases (12 atoms): 42 s on 8 vCPUs (AMD EPYC).", "LDA single points in our DFT code, with a search for lower electronic states, 2 runs (263 to 264 atoms): 465 to 1,432 s each on 16 vCPUs (AMD EPYC, Intel Xeon).", "HSE06 relaxation of the unit cell in our DFT code, with starts or steps proposed by the learned potential PET-MAD (12 atoms): 51 s on 8 vCPUs (AMD EPYC).", "HSE06 single points in our DFT code, with a search for lower electronic states, 2 runs (263 to 264 atoms): 5,708 to 11,315 s each on 32 vCPUs (AMD EPYC, Intel Xeon)."]}